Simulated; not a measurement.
{"formula": "TaPt2Se3", "space_group": "P2_1/m", "property": "band gap", "method": {"name": "HSE06, without phonons or spin–orbit coupling, but for the values that name the coupling", "program": "dft", "known_error": "In our tests HSE06 closed several narrow gaps, of up to 0.3 eV, and an optical one of 0.75 eV. A zero can also be false where the real crystal has a lower symmetry."}, "notes": ["The calculation keeps the crystal's symmetry, so it could miss a gap that needs orbitals or charges to order, or atoms to pair."], "caution": "The crystal's structure or ground state is in some doubt; see the notes after the results.", "structure": {"cell": {"a": 7.317, "b": 3.587, "c": 10.659, "beta": 112.94}, "sites": [["Pt", "2e", 0.0655, 0.25, 0.4332], ["Pt", "2e", 0.4982, 0.25, 0.0924], ["Ta", "2e", 0.2674, 0.25, 0.7031], ["Se", "2e", 0.6416, 0.25, 0.8135], ["Se", "2e", 0.6714, 0.25, 0.4747], ["Se", "2e", 0.879, 0.25, 0.1752]], "relaxed_in": "r²SCAN+rVV10", "starting_structure": "a guess, made by putting other elements into a structure that a learned potential had relaxed, and scaling its cell"}, "values": {"band_gap_eV": 0.0, "band_gap_with_spin_orbit_eV": 0.0}, "ground_state": {"method": "r²SCAN+rVV10", "program": "dft", "energy_above_hull_meV_per_atom": 236, "band_gap_eV": 0.0, "band_gap_with_spin_orbit_eV": 0.0, "magnetic_order": "none"}, "notes_on_the_results": {"notes": ["When HSE06 is made self-consistent with spin–orbit coupling, there is still no gap.", "The remaining notes are on the crystal's structure and ground state.", "The crystal's relaxation moved far from the starting structure."]}, "run_times": {"this_property": ["HSE06 single point with band energies (12 atoms, 70 k-points, bands at 12 k-points): 98 s on 16 vCPUs (Intel Xeon).", "HSE06 single point (12 atoms, 70 k-points): 19 s on 16 vCPUs (AMD EPYC).", "r²SCAN+SOC single point with band energies (12 atoms, 120 k-points, with a search for the band edges over many further k-points): 47 s on 16 vCPUs (Intel Xeon).", "HSE06+SOC single point with band energies (12 atoms, 70 k-points, bands at 4 k-points): 7.7 min on 32 vCPUs (Intel Xeon).", "r²SCAN single point (12 atoms, 48 k-points): 14 s on 4 vCPUs (Intel Xeon).", "r²SCAN single point (12 atoms, 336 k-points): 7 s on 16 vCPUs (AMD EPYC).", "r²SCAN single point with band energies (12 atoms, 168 k-points, bands at 255 k-points): 35 s on 16 vCPUs (Intel Xeon).", "Together these used 5.1 vCPU-hours."]}}